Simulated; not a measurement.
{"formula": "CaMg3In4", "space_group": "P4/mmm", "property": "orbital make-up of the electronic states", "method": {"name": "r²SCAN, with Löwdin's projections of the states", "program": "our DFT code", "known_error": "In our tests on 61 crystals, our DFT code and VASP agreed within 0.05 eV on a centre and 1 point on a share nine times in ten, but another choice of orbitals often changes a share by 10 to 60% of itself, and typically moves a centre by 0.1 eV, or by 0.3 for an early metal's d and 0.7 for a metal's p."}, "notes": ["Our DFT code projects the states on free atoms' orbitals, made orthogonal by Löwdin's method, and our own script averages over energy, so counts and shares are approximate.", "A shell's centre is the mean energy of the middle 80% of its filled states, over all its element's atoms, and its marks are the means around their 10% and 90% points. Its count includes its share of the bonds, so a formally empty shell has one too.", "Energies are from the Fermi level, and states are counted down to −17 eV. A shell may have gaps between its marks, so its centre is a mean and needn't be a level. Weight in a distant band can pull a mark far out, and the centre too.", "Densities of states are of both spins, and are converged to about 5%, except beside narrow peaks and in dips. Those at the Fermi level are averaged over about 0.1 eV, so beside a steep edge they take in its tail.", "The rest of the states lies in shells that aren't named, such as most elements' outer s, or in no orbital, as between the atoms. Most metals' empty p shells aren't projected on, so their neighbours' counts and shares take in part of that weight.", "The empty d shell of Ca is projected on for the shares, and not for the counts.", "The d shell of Ca is wide enough to take in part of the neighbours' states, so its weight at the Fermi level can be too high.", "These states are calculated without spin–orbit coupling, which would split In 5p."], "structure": {"cell": {"a": 4.957, "c": 7.802}, "sites": [["Ca", "1a", 0, 0, 0], ["Mg", "1b", 0, 0, 0.5], ["Mg", "1c", 0.5, 0.5, 0], ["Mg", "1d", 0.5, 0.5, 0.5], ["In", "4i", 0, 0.5, 0.267]], "relaxed_in": "r²SCAN", "starting_structure": "a calculated one from the Alexandria database"}, "values": {"filled_shells": {"In 5s": {"electrons_per_atom": 1.5, "centre_eV": -5.34, "lower_mark_eV": -7.9, "upper_mark_eV": -1.5}, "In 5p": {"electrons_per_atom": 2.7, "centre_eV": -2.64, "lower_mark_eV": -6.3, "upper_mark_eV": -0.6}}, "states_at_the_fermi_level_per_eV_per_atom": 0.35, "mean_states_per_eV_per_atom_in_ranges_from_the_fermi_level": {"−1.5 to 0 eV": 0.39, "−0.3 to 0 eV": 0.31, "0 to 0.3 eV": 0.37, "0 to 1.5 eV": 0.42}, "shares_at_the_fermi_level_percent": {"In 5p": 55, "In 5s": 14, "Ca 3d": 13, "the rest": 18}, "states_at_the_fermi_level_per_eV_per_atom_of_its_element": {"Ca 3d": 0.35, "In 5s": 0.097, "In 5p": 0.39}}, "ground_state": {"method": "r²SCAN", "program": "our DFT code", "energy_above_hull_meV_per_atom": 53, "magnetic_order": "none"}, "notes_on_the_results": {"notes": ["Within 1.5 eV of the Fermi level the density of states, per eV and atom and averaged over about 0.1 eV, is highest (0.51) at the upper end of that range. Within 1.5 eV of the Fermi level it is lowest (0.31) at −0.15 eV."]}, "run_times": {"this_property": ["Our DFT code, r²SCAN single point with density of states, 2 runs (8 atoms, 245 k-points, 1,521-point k-mesh for the density of states): 13 to 14 s each on 16 vCPUs (AMD EPYC).", "Of these, the runs added for the analysis of the shells (methods run: r²SCAN) used 3.5 vCPU-minutes.", "Of these, the runs added for the analysis of the Fermi level (methods run: r²SCAN) used 3.7 vCPU-minutes.", "A calculation may also rest on runs that weren't added for it."]}}